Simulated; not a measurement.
{"formula": "CsBe2MoF8", "space_group": "R-3", "property": "magnetocrystalline anisotropy and orbital moments", "method": {"name": "r²SCAN with spin–orbit coupling, in the projected form, by second variation", "program": "dft", "known_error": "On insulators with first-row d³ or high-spin d⁵ ions in our tests, it missed the measured anisotropy by up to 0.35 meV per magnetic atom. On eight of those in the DFT code, second variation missed by up to 0.13 meV, which was half of that crystal's measured value, and gave the wrong sign for one with a tiny anisotropy. r²SCAN has no unique form for spins that can tilt. On 60 random magnets with small cells, in the DFT code but with older PAW data and coarser k-meshes, the spin–orbit part in its multicollinear form, which we trust less, differed from the projected form's by a median of 21%, and had the other sign for 6. In the projected form, second variation came within 10% of self-consistent runs for 56 of the 58 of those that had both."}, "notes": ["These values belong to the calculated collinear order, which may well not be the real one, and another order would have others.", "With 4d and 5d ions we have set three insulators against measurements, whose sizes are uncertain by a factor of two or three. For SrRu₂O₆ and NaOsO₃ r²SCAN gave the measured easy axis, but a smaller size, by up to about five times, or fifteen with canting left out. For (NH₄)₂ReF₆, with rubidium standing in for its ammonium, it gave about twice the size that a powder's susceptibility suggests, and the other sign.", "The anisotropy is for 0 K, and includes the dipolar energy. We haven't tested the orbital moments against measurements.", "The remaining notes are on the crystal's structure and ground state.", "The gap in r²SCAN+U may be too narrow, but a U on Mo or W can also open a gap in a crystal that is really a metal.", "r²SCAN+U can choose the wrong magnetic order, or give one to a crystal that really has none."], "caution": "Some of these results are doubtful; see the notes after them.", "structure": {"cell": {"a": 4.957, "c": 26.008}, "sites": [["Cs", "3a", 0, 0, 0], ["Be", "6c", 0, 0, 0.2361], ["Mo", "3b", 0, 0, 0.5], ["F", "6c", 0, 0, 0.2931], ["F", "18f", 0.0255, 0.3851, 0.8805]], "relaxed_in": "r²SCAN+U (U = 2.7 eV on Mo)", "starting_structure": "a calculated one from the Alexandria database"}, "values": {"anisotropy_constant_MJ_per_m3": -0.19, "anisotropy_energy_meV_per_magnetic_atom": -0.22, "easy_plane_at_right_angles_to": "c", "direction_is_clear_of_the_known_error": false, "spin_magnetisation_T": 0.19, "orbital_moments_μB": {"spins along c": {"Mo": -0.07}, "spins along a": {"Mo": -0.074}}}, "ground_state": {"method": "r²SCAN+U", "program": "dft", "energy_above_hull_meV_per_atom": 3, "magnetic_order": "ferromagnetic", "kind_of_order_is_decided_in_this_method": false}, "notes_on_the_results": {"notes": ["Spin–orbit coupling is added to the collinear state by second variation. In r²SCAN the spin moments within atomic spheres are Mo 1.76 μB. This calculation leaves out the U, so its moments and gap differ from the ground state's. Without spin–orbit coupling, and on a rough k-mesh, the gap is about 3.2 eV.", "The spins come out lying in the plane at right angles to c. Along c they cost 0.223 meV per magnetic atom more, so K = −0.194 MJ/m³. In our tests on insulators semilocal functionals have missed by as much as this K, so which direction is easiest is in some doubt.", "In meV per magnetic atom, the energy along a less that along c is made of −0.207 from spin–orbit coupling in second variation and −0.016 from the dipolar fields between the atoms (without a sample's shape). Half the change in each element's spin–orbit energy is Cs +0.000, Be +0.000, Mo −0.211, F +0.001. That splits what two elements cause together equally between them, and would add up to the first part if second order were exact.", "Orbital moments are means over a site's atoms, projected on orthogonalised (Löwdin) atomic orbitals, in second variation, and positive where parallel to the atom's spin.", "The anisotropy field 2|K|/M would be 2.57 T, but no field, magnetic hardness or energy product is given as a value where μ₀M is under 0.2 T.", "The dipolar part is summed over the spin density of the run without spin–orbit coupling. It leaves out each atom's field on itself, taking an atom to be all the points that lie nearest to it. With touching spheres as the atoms, it would be −0.018 meV per magnetic atom, in place of −0.016.", "In its projected form, r²SCAN sees the spin density only along the direction that is being tested, so a tilt of the spins away from that direction has no exchange field.", "The finest k-mesh has 400 points, with a smearing of 0.05 eV. The directions are compared by their free energies at that smearing. The PAW data and the cutoff, of 627 eV, are the defaults of the DFT code.", "The remaining notes are on the crystal's structure and ground state.", "The magnetic order is undecided, since the lowest states are too close to rank with confidence."]}, "run_times": {"this_property": ["r²SCAN single point (12 atoms, 50 k-points, spin-polarised): 14 s on 4 vCPUs (Intel Xeon).", "NumPy and SciPy, dipolar sum over the spin density: 10 s on 4 vCPUs (Intel Xeon).", "r²SCAN single point with force-theorem magnetic anisotropy, continued from the converged state, 2 runs (12 atoms, 50 k-points, spin-polarised): 35 s and 95 s (400-point k-mesh for the non-self-consistent bands) on 4 vCPUs (Intel Xeon).", "Together these used 10 vCPU-minutes."]}}